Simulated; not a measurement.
{"formula": "Er2CoAl3", "space_group": "P6_3/mmc", "property": "magnetic ground state among collinear orders", "method": {"name": "r²SCAN", "program": "our DFT code", "known_error": "On metals of V to Ni other than oxides and halides in our tests, it told rightly whether a magnet has a net moment or is an antiferromagnet in 82 of 96, made strong magnets' net moments 14% too large on average, and gave moments to 13 of 22 that have no magnetic order. Its competing phases and elements may have used one too. Put on one zero, their energies agreed within 0.13 meV per atom in nine of ten, but about one magnetic run in fifty ended in another state."}, "notes": ["The moments are spins alone, and a site's is that within a sphere whose radius is about 0.4 of its atom's shortest bond.", "Er is calculated as trivalent, with its 4f electrons held in the core, so their moment and levels are left out. Its PAW file is pslibrary's, regenerated with an added f projector that was set by agreement with VASP.", "r²SCAN can give a metal moments that are too large, or that the real one lacks, and can choose the wrong order."], "caution": "Some of these results are doubtful; see the notes after them.", "values": {"magnetic_order_without_4f_moments": "antiferromagnetic", "kind_of_order_is_decided_in_this_method": true, "net_moment_without_4f_moments_μB_per_formula_unit": 0.0, "site_moments_without_4f_moments_μB": {"Co": [1.23, -1.23]}, "list_of_orders": [{"order": "the ground state's order (spins opposed in all of the Co–Co pairs at 4.28 Å and 2/3 at 5.43 Å)", "energy_meV_per_magnetic_atom": -17.7}, {"order": "spins opposed in half of the Co–Co pairs at 4.28 Å and 2/3 at 5.43 Å", "energy_meV_per_magnetic_atom": -3.5}, {"order": "spins opposed in none of the Co–Co pairs at 4.28 Å and 2/3 at 5.43 Å", "energy_meV_per_magnetic_atom": -3.0}, {"order": "parallel spins", "energy_meV_per_magnetic_atom": 0}]}, "structure": {"cell": {"a": 5.429, "c": 8.592}, "sites": [["Er", "4f", "1/3", "2/3", 0.0582], ["Co", "2a", 0, 0, 0], ["Al", "6h", 0.8364, 0.6728, 0.25]], "relaxed_in": "r²SCAN", "starting_structure": "a calculated one from the Materials Project"}, "ground_state": {"method": "r²SCAN", "program": "our DFT code", "energy_above_hull_meV_per_atom": 0}, "notes_on_the_results": {"notes": ["By their coarse meshes of k-points, the list's energies can be several meV off.", "Learned potentials relaxed some other structures of this formula and put them higher, and DFT didn't calculate them, so one may still be lower.", "Spins are opposed in all of the Co–Co pairs at 4.30 Å and in 2/3 at 5.43 Å. The spins form alternating (102) layers, 3.2 Å apart.", "This is the lowest state found from seven collinear starts. The list's distances and energies, per Co, are from rougher runs with fewer k-points, on the structure relaxed from parallel spins. With the two compared states relaxed and with the full k-points, this state lies 17.9 meV per Co below parallel spins. The list leaves out further states, from +14.9 up.", "By our own fit to the orders' energies, the couplings compete. So a non-collinear order, which this search leaves out, is likely to be lower.", "In its magnetic order, a distortion strains the crystal by up to 0.3%, which is averaged out in the structure that is given."]}}